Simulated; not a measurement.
{"what": "The passage of one Ta atom through monolayer h-BN with a four-atom hole (one B and its three neighbours).", "series": ["Metals through monolayer h-BN with a four-atom hole (one B and its three neighbours) (the metal changes)", "Ta through openings in monolayer h-BN (the opening changes)"], "method": "Plane-wave PAW DFT in our DFT code, with a smooth cutoff about 510 eV, Gaussian smearing of 0.01 eV, a dipole correction and a search for lower electronic states at each minimum and top. Structures, and every value that names no other method, are from r²SCAN+rVV10 on Γ alone, at its own lattice constant. The values of HSE06+rVV10, rev-vdW-DF2, RPBE are single points at those structures, and not their own minima or saddles. HSE06's rVV10 has our DFT code's own fitted damping. RPBE has no dispersion. The periodic cell is neutral, with one guest, and the sheet free-standing, with no substrate, metal film or field. Energies are static, with no zero-point or thermal terms, and with collinear spin and no spin–orbit coupling.", "search": "The learned potential PET-MAD-S 1.6 proposed the structures: it dropped the atom on up to ten spots of each face (or of one, where they're alike) and put it at 16 random places in the sheet, all within 3.1 Å of the defect's middle. The minima and tops given here were then relaxed in r²SCAN+rVV10, with every atom free and the cell fixed, the tops by a climbing elastic band. The atom was also dropped into the widest channel in r²SCAN+rVV10 itself. The path is the lowest over all those hops, which may be joined through copies by symmetry. Hops that looked far lower than the highest weren't climbed. No path was tried on which the atom stays behind in place of one of the sheet's, so a lower route may exist.", "lab_check": "The barriers are unchecked, as we found no measured one for a metal's passage through a known opening. Against related measurements, mostly on supported sheets or bulk crystals, r²SCAN+rVV10 missed two of our marks. Taking a top under the free atom's energy plus 0.3 eV as passable, it gave 4 of 5 reported outcomes (3 of them inferred with DFT's help), but not the only one that was blocked, Au at bilayer silica. For K on graphene it gave a binding 46% (0.46 eV) stronger, and a height just over 7% lower, than those on graphite, against marks of 25% and 7%. It met our marks on 6 bond lengths in graphene's holes (1.2% off on average; 4 are EXAFS fits of N-doped carbon powders) and on adatoms' sites and magnetism (5 of 6 right, but not Co's site).", "known_errors": "The search can miss a lower path or minimum. A second one, with other random starts and twice the effort, moved 5 of 58 random cases' barriers by over 0.1 eV: one down by 0.4 eV (53%), and four up by 8 to 14%. Another learned potential led DFT to a barrier over 0.1 eV lower in 2 of 27 (by 4 to 5%), and to such a deeper minimum in 1 of 28 (by 7% of its binding). Cells about twice as large moved 10 barriers by 0.05 eV on average (1.5% of their mean, but 45% of the smallest), and their binding energies by up to 7%, though the cases that depend most on the k-mesh weren't among them. In 4 cases VASP, on the same structures, differed by up to 0.02 eV in the barrier (at most 8%) and up to 0.13 eV in the binding energy (29% of that one).", "definitions": "A minimum counts if the guest has pulled none of the sheet's atoms from its place and lies within 3.9 Å of the defect's axis, or else only where no other was found. A landing is the lowest such one that an atom dropped from that side relaxed into, which can lie within the sheet, or at which the proposed paths stopped at over 0.5 Å from the middle on that side, if the way from there has the same top. A barrier is the path's top over that landing, so it leaves out the energy to get away again afterwards. The binding energy is the free atom's and the empty sheet's, less that of the deepest minimum that counts, which needn't lie on the path. A height is over the sheet's middle plane, as that lies about the atom. The solid metal is bcc Ta.", "empty_sheet": {"cell": "B35N33", "unstrained_lattice_constant_A": 2.499, "faces_are_alike": true, "widest_straight_channel_radius_to_the_nuclei_A": 2.35, "buckling_A": 0.0, "cell_moment_muB": {"r²SCAN+rVV10": 0.0, "HSE06+rVV10": 0.0, "rev-vdW-DF2": 0.0, "RPBE": 0.0}, "highest_filled_and_lowest_empty_level_from_the_upper_vacuum_eV": {"r²SCAN+rVV10": [-6.24, -2.05], "HSE06+rVV10": [-6.78, -1.82]}, "about": "This is the lowest form that was found from starts near the plain cut. One whose atoms have hopped to other sites could be lower.", "largest_move_as_the_opening_relaxed_A": 0.27}, "free_atom_moment_muB": {"r²SCAN+rVV10": 3.0, "HSE06+rVV10": 3.0, "rev-vdW-DF2": 3.0, "RPBE": 3.0}, "outcome": "In r²SCAN+rVV10 the opening holds the atom 3.3 eV more tightly than the perfect sheet does, so getting away costs more than passing.", "energies": {"barrier_from_above_eV": {"r²SCAN+rVV10": 0.02, "HSE06+rVV10": 0.02, "rev-vdW-DF2": 0.02, "RPBE": 0.03}, "binding_energy_eV": {"r²SCAN+rVV10": 4.12, "HSE06+rVV10": 3.83, "rev-vdW-DF2": 4.1, "RPBE": 3.38}, "top_over_the_free_atom_eV": {"r²SCAN+rVV10": -4.11, "HSE06+rVV10": -3.81, "rev-vdW-DF2": -4.08, "RPBE": -3.34}, "deepest_minimum_over_the_solid_metal_eV": {"r²SCAN+rVV10": 4.18}, "top_over_the_solid_metal_eV": {"r²SCAN+rVV10": 4.2}, "deepest_minimum_over_an_adatom_on_the_perfect_sheet_eV": {"r²SCAN+rVV10": -3.32, "HSE06+rVV10": -3.15, "rev-vdW-DF2": -3.44, "RPBE": -3.28}, "top_over_an_adatom_on_the_perfect_sheet_eV": {"r²SCAN+rVV10": -3.31, "HSE06+rVV10": -3.13, "rev-vdW-DF2": -3.42, "RPBE": -3.25}}, "agreement": {"barrier_from_above": "The 4 functionals span 0.01 eV, and agree on the sign.", "binding_energy": "The 4 functionals span 0.74 eV (18% of r²SCAN+rVV10's value), and agree on the sign.", "top_over_the_free_atom": "The 4 functionals span 0.77 eV (19% of r²SCAN+rVV10's value), and agree on the sign."}, "landing_from_above": {"height_A": 0.23, "nearest_neighbours_A": {"B": [2.38, 2.38, 2.38, 2.38, 2.38, 2.38]}, "guest_hirshfeld_moment_muB": 1.06, "guest_bader_charge_e": 1.04, "largest_move_of_a_sheet_atom_A": 0.08, "cell_moment_muB": {"r²SCAN+rVV10": 1.0, "HSE06+rVV10": 1.0, "rev-vdW-DF2": 1.0, "RPBE": 1.0}, "highest_filled_and_lowest_empty_level_from_the_upper_vacuum_eV": {"r²SCAN+rVV10": [-3.85, -2.56], "HSE06+rVV10": [-4.07, -2.45]}}, "top_of_the_path": {"height_A": 0.0, "nearest_neighbours_A": {"B": [2.37, 2.37, 2.37, 2.37, 2.37, 2.37], "N": [2.6, 2.6, 2.6]}, "guest_hirshfeld_moment_muB": 1.1, "guest_bader_charge_e": 1.08, "largest_move_of_a_sheet_atom_A": 0.03, "cell_moment_muB": {"r²SCAN+rVV10": 1.0, "HSE06+rVV10": 1.0, "rev-vdW-DF2": 1.0, "RPBE": 1.0}, "highest_filled_and_lowest_empty_level_from_the_upper_vacuum_eV": {"r²SCAN+rVV10": [-3.88, -2.54], "HSE06+rVV10": [-4.1, -2.45]}, "energy_of_bending_the_sheet_alone_eV": 0.1}, "path": {"about": "From above to below, in r²SCAN+rVV10. Energies count from the landing from above, and the images' include the smearing's entropy.", "steps": [{"minimum_eV": 0.0, "height_A": 0.23, "nearest_neighbours_A": {"B": [2.38, 2.38, 2.38, 2.38, 2.38, 2.38]}}, {"hop": "climbed", "top_eV": 0.02, "images_height_A": [0.23, 0.18, 0.0, -0.16, -0.23], "images_eV": [0.0, 0.0, 0.02, 0.01, 0.0], "images_cell_moment_muB": [1.0, 1.0, 1.0, 1.0, 1.0]}, {"minimum_eV": 0.0, "height_A": -0.23, "nearest_neighbours_A": {"B": [2.38, 2.38, 2.38, 2.38, 2.38, 2.38]}}], "crosses_this_far_from_the_axis_A": 0.0}, "structures": {"about": "Cartesian positions in Å, from r²SCAN+rVV10, of the guest and of 24 of the sheet's atoms about its way.", "cell": [[14.996, 0.0, 0.0], [-7.498, 12.987, 0.0], [0.0, 0.0, 14.0]], "empty": ["B -1.00 2.13 0.00", "N -1.22 3.57 0.00", "B 2.49 -4.29 0.00", "B 1.34 -1.93 0.00", "N 2.48 -2.84 0.00", "B 2.34 -0.19 0.00", "N 3.70 -0.73 0.00", "B 1.00 2.13 0.00", "N 2.26 1.31 0.00", "B 0.00 4.34 0.00", "N 1.22 3.57 0.00", "B 3.76 -2.17 0.00", "B 3.61 2.09 0.00", "B -4.96 -0.01 0.00", "N -3.70 -0.73 0.00", "B -2.49 -4.29 0.00", "B -3.76 -2.17 0.00", "N -2.48 -2.84 0.00", "B -2.34 -0.19 0.00", "B -3.61 2.09 0.00", "N -2.26 1.31 0.00", "B 0.00 -4.17 0.00", "B -1.34 -1.93 0.00", "N 0.00 -2.61 0.00"], "landing_from_above": ["Ta 0.00 0.00 0.22", "B -1.01 2.14 -0.04", "N -1.21 3.59 -0.05", "B 2.49 -4.29 -0.01", "B 1.35 -1.95 -0.04", "N 2.50 -2.84 -0.05", "B 2.36 -0.19 -0.04", "N 3.71 -0.75 -0.04", "B 1.01 2.14 -0.04", "N 2.27 1.31 0.03", "B 0.00 4.35 -0.05", "N 1.21 3.59 -0.05", "B 3.77 -2.18 -0.05", "B 3.62 2.09 0.07", "B -4.96 -0.01 0.00", "N -3.71 -0.75 -0.04", "B -2.49 -4.29 0.00", "B -3.77 -2.18 -0.05", "N -2.50 -2.84 -0.04", "B -2.36 -0.19 -0.04", "B -3.62 2.09 0.07", "N -2.27 1.31 0.03", "B 0.00 -4.18 0.07", "B -1.35 -1.95 -0.04", "N 0.00 -2.62 0.03"], "top_of_the_path": ["Ta 0.00 0.00 0.00", "B -1.00 2.15 0.00", "N -1.21 3.59 0.00", "B 2.49 -4.29 0.00", "B 1.36 -1.94 0.00", "N 2.51 -2.84 0.00", "B 2.36 -0.21 0.00", "N 3.71 -0.75 0.00", "B 1.00 2.15 0.00", "N 2.25 1.30 0.00", "B 0.00 4.36 0.00", "N 1.21 3.59 0.00", "B 3.77 -2.18 0.00", "B 3.61 2.09 0.00", "B -4.96 -0.02 0.00", "N -3.71 -0.75 0.00", "B -2.49 -4.29 0.00", "B -3.77 -2.18 0.00", "N -2.51 -2.84 0.00", "B -2.36 -0.21 0.00", "B -3.61 2.09 0.00", "N -2.25 1.30 0.00", "B 0.00 -4.17 0.00", "B -1.36 -1.94 0.00", "N 0.00 -2.60 0.00"]}, "run_times": ["relaxation with r²SCAN+rVV10 in our DFT code (2 atoms): 4 s on 8 vCPUs (AMD EPYC).", "starting structures, relaxed by the learned potential PET-MAD-S 1.6 (68 atoms): 52 s on 4 vCPUs (AMD EPYC).", "r²SCAN+rVV10 relaxations in our DFT code, with searches for lower electronic states, 22 runs (68 to 69 atoms): 28 to 719 s each on 16 vCPUs (AMD EPYC, Intel Xeon).", "a search for resting places and paths, by the learned potential PET-MAD-S 1.6 (69 atoms): 196 s on 8 vCPUs (AMD EPYC).", "r²SCAN+rVV10 climbing elastic band in our DFT code, with a search for lower electronic states at its top (69 atoms): 339 s on 16 vCPUs (AMD EPYC).", "single points in our DFT code, with searches for lower electronic states, by r²SCAN+rVV10, rev-vdW-DF2, RPBE, 4 runs (1 to 69 atoms): 40 to 190 s each on 16 vCPUs (AMD EPYC).", "HSE06+rVV10 single point in our DFT code, started from r²SCAN+rVV10's, with searches for lower electronic states, 4 runs (1 to 69 atoms): 16 to 24 s each on one H200.", "single points in our DFT code, with searches for lower electronic states, by r²SCAN+rVV10 (68 atoms): 24 s on 16 vCPUs (AMD EPYC).", "r²SCAN+rVV10 relaxation of the solid metal in our DFT code (1 atoms): 22 s on 8 vCPUs (AMD EPYC)."]}